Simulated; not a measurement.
{"material": "amorphous Al₇₃Zr₁₀Si₉Li₈ oxide", "nominal_atomic_percent": {"Al": 29.03, "Li": 3.18, "O": 60.24, "Si": 3.58, "Zr": 3.98}, "how_its_cells_were_made": "The learned potential PET-MAD-S 1.6 cooled 6 melts of about 101 atoms (starting temperature 3400 to 4000 K) at 92 to 110 K/ps, with its pressure corrected to DFT's, to 45% of their starting temperature, and then to 300 K in a few ps. VASP, in r²SCAN+rVV10 without spin, then relaxed each glass's atoms and volume at 0 K. Springs kept the hot anions from pairing. So fast a quench leaves more disorder than a real glass has, and the composition may really crystallise or unmix.", "cell": "Number 5 of 6. One cell's values scatter about the glass's.", "atoms_in_the_cell": {"Al": 29, "Li": 3, "O": 61, "Si": 4, "Zr": 4}, "structure": {"method": "A learned potential's quench, last relaxed in r²SCAN+rVV10 by our DFT code.", "cubic_cell_side_angstrom": 10.487, "positions_angstrom": {"Al": [[3.29, 5.44, 8.38], [10.28, 6.55, 2.03], [8.46, 8.33, 0.84], [1.23, 0.26, 0.08], [0.34, 3.63, 2.77], [10.31, 9.84, 2.72], [9.13, 3.65, 10.14], [5.33, 3.83, 6.45], [3.71, 1.58, 8.77], [5.9, 3.33, 3.69], [0.02, 8.85, 8.6], [5.46, 6.89, 7.65], [0.54, 6.61, 6.45], [7.15, 1.96, 6.67], [3.26, 8.75, 9.08], [10.13, 6.37, 9.57], [8.24, 3.05, 2.58], [5.79, 7.42, 10.35], [7.32, 5.06, 8.36], [2.9, 2.82, 3.42], [2.2, 5.23, 1.0], [1.87, 3.87, 6.16], [2.94, 8.27, 1.24], [10.26, 1.89, 4.84], [6.1, 9.05, 5.21], [8.37, 7.51, 6.39], [6.99, 6.08, 2.35], [5.82, 10.03, 8.1], [9.22, 10.06, 5.86]], "Li": [[5.12, 4.84, 0.15], [1.76, 3.5, 9.62], [4.36, 2.1, 1.2]], "O": [[2.12, 4.23, 7.85], [0.5, 5.8, 0.49], [1.61, 5.52, 5.56], [3.18, 4.96, 10.1], [8.69, 1.26, 6.22], [3.5, 1.05, 3.77], [1.98, 3.74, 1.92], [8.7, 9.62, 1.99], [10.38, 2.92, 9.23], [8.87, 5.23, 9.29], [0.02, 0.05, 9.23], [8.56, 6.74, 1.71], [6.8, 8.69, 0.63], [7.12, 4.37, 2.78], [3.06, 9.03, 2.82], [4.47, 3.23, 2.71], [5.94, 2.37, 5.29], [1.2, 2.44, 3.81], [5.33, 7.54, 5.88], [9.88, 0.16, 4.23], [4.64, 5.21, 7.25], [1.8, 9.1, 7.96], [0.36, 8.09, 2.75], [7.4, 3.35, 9.8], [9.54, 6.5, 5.68], [4.98, 2.27, 9.95], [0.53, 0.03, 6.36], [5.78, 6.23, 1.19], [2.55, 1.39, 7.31], [7.02, 1.83, 2.87], [3.17, 9.85, 5.72], [5.52, 9.76, 3.71], [0.71, 0.4, 1.68], [0.45, 5.42, 3.16], [3.63, 7.2, 8.21], [3.25, 3.19, 5.23], [0.51, 6.92, 8.19], [6.0, 5.94, 9.23], [1.31, 8.06, 5.6], [9.38, 3.07, 3.85], [5.61, 4.79, 4.91], [7.84, 8.91, 5.35], [7.19, 1.0, 0.31], [9.31, 8.83, 7.26], [0.44, 2.79, 6.26], [7.02, 3.68, 7.22], [2.19, 1.58, 9.78], [5.74, 10.37, 6.36], [7.26, 6.43, 7.19], [4.21, 10.32, 8.74], [3.78, 6.47, 4.13], [9.48, 3.48, 1.38], [6.82, 1.09, 8.31], [4.19, 8.12, 0.05], [4.69, 2.4, 7.42], [6.47, 6.98, 3.75], [2.48, 6.7, 1.87], [4.71, 0.25, 1.59], [2.01, 9.13, 10.47], [9.61, 8.03, 10.02], [6.05, 8.39, 8.54]], "Si": [[4.09, 10.24, 3.0], [1.78, 9.44, 6.37], [5.28, 6.38, 4.67], [6.55, 1.97, 9.71]], "Zr": [[1.9, 6.86, 3.92], [0.65, 1.6, 7.95], [6.78, 0.0, 1.92], [4.0, 1.22, 5.85]]}}, "density": {"method": "The volume that VASP's r²SCAN+rVV10 gave after the learned potential's quench.", "known_error": "It was 4% from the measured density (root mean square) in 45 oxide glasses and dense films.", "g_per_cm3": 3.25}, "thermal_conductivity": {"method": "Calculated by the harmonic theory of Allen and Feldman, in r²SCAN+rVV10 without spin, by our plane-wave PAW DFT code. That relaxed the cell's atoms again at its volume, to 0.003 eV/Å, and found its force constants by perturbation theory, at 500 eV and Γ. They were interpolated to 4×4×4 wavevectors, with the long-ranged forces of the Born charges. A mode's diffusivity sums its couplings to the others by the heat flux, and we gave that sum's delta function a Gaussian's standard deviation of 1.5 meV, which is four spacings of the lower half of the modes. The modes have Bose–Einstein statistics, and the structure is frozen at every temperature. Anharmonicity, the long free paths of sound waves, any electrons' heat and a film's interfaces are left out.", "known_error": "It usually reads low, and it failed its check on films. For about 55 bulk oxide glasses at room temperature, it gave a median 0.8 of the measured value, and 0.65 to 1.1 for eight in ten. About a quarter of those were measured as diffusivities, which we multiplied by our own heat capacities. For 19 oxide and nitride films the median was 0.8 too, but that range was 0.5 to 1.6, and it predicted the changes between one laboratory's films no better than assuming none. In–Zn and In–Ga–Zn oxides read 0.45 to 0.75, and no oxide of Hf or Zr could be checked. Other temperatures are nearly unchecked, and the cold values can be much lower still, as Si₃N₄'s was at 100 K.", "at_300_k_w_per_m_k": 1.23, "along_x_y_and_z_at_300_k_w_per_m_k": [1.24, 1.23, 1.21], "by_temperature_w_per_m_k": {"100 K": 0.499, "150 K": 0.767, "200 K": 0.97, "250 K": 1.12, "300 K": 1.23, "400 K": 1.37, "500 K": 1.45, "600 K": 1.5}}, "dielectric_response": {"method": "Perturbation theory in r²SCAN+rVV10 by our DFT code, on a shifted 2×2×2 mesh, with the ions' part from the harmonic modes at Γ. One soft mode can dominate that part in a cell.", "known_error": "These weren't themselves checked against measurements. In 356 oxide cells both constants were a median 2% above those of a method in VASP, whose static constant erred by about 25% against measured oxides. That one was 1.6 to 1.8 times too high for five of nine films with much La or Zr, and only 0.4 to 0.6 of the four highest measured constants, those of Nb₂O₅, SrTa₂O₆, LaLuO₃ and a bismuth borate.", "electronic_dielectric_constant": 2.91, "static_dielectric_constant": 8.24, "mean_born_charges_e": {"Al": 2.75, "Li": 1.06, "O": -1.88, "Si": 3.28, "Zr": 4.6}}, "run_times": ["r²SCAN+rVV10 relaxation, perturbation theory with a field and Allen–Feldman sums in our DFT code (101 atoms): 348 s on 16 vCPUs (AMD EPYC)."]}